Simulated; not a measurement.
{"formula": "TlPO3", "space_group": "P-42_1c", "property": "band gap under pressure", "method": {"name": "r²SCAN, from cells of slightly less and more volume with the shape and atoms relaxed, at 0 K", "program": "dft", "known_error": "In our tests of r²SCAN on nine mostly stiff crystals without moments, the gap's dE/d ln V was on average 1.0 eV from the measured one and its dE/dP 7 meV per GPa, though a soft crystal's error per GPa can be many times that."}, "notes": ["The slopes leave out spin–orbit coupling, which can change them.", "The remaining notes are on the crystal's structure and ground state.", "The gap in r²SCAN is typically 20 to 30% too narrow, by our tests.", "With spin–orbit coupling a gap in r²SCAN is usually too narrow, so it needn't be nearer the real one than the gap without."], "caution": "Some of these results are doubtful; see the notes after them.", "structure": {"cell": {"a": 7.613, "c": 11.148}, "sites": [["Tl", "4c", 0, 0, 0.167], ["Tl", "4d", 0, 0.5, 0.2251], ["P", "8e", 0.1531, 0.2201, 0.4675], ["O", "8e", 0.0563, 0.8024, 0.4466], ["O", "8e", 0.1177, 0.308, 0.037], ["O", "8e", 0.1982, 0.7697, 0.6547]], "relaxed_in": "r²SCAN", "starting_structure": "a calculated one from the Materials Project"}, "values": {"gap_slope_with_pressure_meV_per_GPa": 1.7, "gap_slope_with_log_volume_eV": -0.05, "least_direct_gap_slope_with_log_volume_eV": -0.21, "hydrostatic_bulk_modulus_GPa": 27.6}, "ground_state": {"method": "r²SCAN", "program": "dft", "energy_above_hull_meV_per_atom": 0, "band_gap_eV": 3.86, "band_gap_with_spin_orbit_eV": 3.62, "magnetic_order": "none"}, "notes_on_the_results": {"notes": ["With 2% less and more volume (steps of 0.02 in ln V), and the shape and atoms relaxed, the pressure changes by +0.59 and −0.51 GPa, which is a bulk modulus of 27.6 GPa. Each 1% of volume changes a by 0.27% and c by 0.46%.", "The r²SCAN gap changes by −1 meV when squeezed and by −3 meV when stretched, so dE/d ln V is −0.05 eV and dE/dP is 1.7 meV per GPa. The two sides differ, so that slope is rough.", "The least direct gap changes by +3 meV when squeezed and by −6 meV when stretched, so its dE/d ln V is −0.21 eV and its dE/dP is 7.6 meV per GPa. The two sides differ, so that slope is rough.", "Its elastic constants give a hydrostatic bulk modulus of 25.7 GPa instead, so the modulus and any slopes are rough.", "A slope of under 1 eV in the volume is within the method's error, so even its sign is unsure.", "The remaining notes are on the crystal's structure and ground state.", "The ground state's band edges weren't searched for again with spin–orbit coupling, so its gap with that may be too wide."]}, "run_times": {"this_property": ["r²SCAN relaxation in a fixed cell, 5 runs (40 atoms, 64 k-points): from 16 s (1 step) to 54 s (7 steps) on 16 vCPUs, summing to 2.6 min.", "r²SCAN single point with band energies, 3 runs (40 atoms, 18 k-points, bands at 24 k-points): 14 to 16 s each on 16 vCPUs (AMD EPYC), summing to 44 s.", "Together these used 54 vCPU-minutes."]}}